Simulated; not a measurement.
{"formula": "Mn2AuI8", "space_group": "C2/m", "property": "relaxed structure and formation energy", "method": {"name": "r²SCAN+U+rVV10 (U = 1.7 eV on Mn)", "program": "dft", "known_error": "On oxides and halides with a U in our tests, it missed measured formation enthalpies by 0.03 eV per atom and volumes by 2% on average. Its competing phases and elements may have used any of our builds. Put on one zero, their energies agreed within 0.13 meV per atom in nine of ten, but about one magnetic run in fifty ended in another state."}, "notes": ["A learned potential took the relaxation's first steps, and DFT finished it. No distortion of lower symmetry was looked for, except any that an order of spins or orbitals brings, so the crystal may be unstable against one.", "The values with spin–orbit coupling rest on a further run, with no atom moved and the spins started along c. All the others leave it out.", "The hull is built from a list of measured and predicted phases of these elements, in the same method. Most of those were relaxed by a learned potential and then loosely by DFT, which in a few left the potential's cell as it was.", "The energies of the metals with a U, and of O₂, F₂ and Cl₂, each have a shift that is fitted to measured formation enthalpies.", "A label such as I1 counts that element's sites, in the structure's order.", "The formation energy is relative to Mn's fitted energy, fcc Au and solid I₂.", "Our list of phases has no other structure of this formula, so none was compared.", "r²SCAN+U+rVV10 can choose the wrong magnetic order, or give one to a crystal that really has none."], "caution": "Some of these results are doubtful; see the notes after them.", "structure": {"cell": {"a": 12.58, "b": 7.878, "c": 11.341, "beta": 130.8}, "sites": [["Mn", "4i", 0.0837, 0, 0.3938], ["Au", "2a", 0, 0, 0], ["I", "4i", 0.1819, 0, 0.6923], ["I", "4i", 0.3482, 0, 0.4884], ["I", "8j", -0.021, 0.239, 0.1489]], "relaxed_in": "r²SCAN+U+rVV10 (U = 1.7 eV on Mn)", "before_relaxation": {"source": "a calculated one from the Alexandria database", "space_group": "C2/m", "cell": {"a": 13.149, "b": 8.615, "c": 10.878, "beta": 118.43}, "sites": [["Mn", "4i", 0.1042, 0, 0.4049], ["Au", "2a", 0, 0, 0], ["I", "4i", 0.1296, 0, 0.6693], ["I", "4i", 0.3351, 0, 0.5145], ["I", "8j", 0.0642, 0.2231, 0.1972]]}}, "values": {"formation_energy_eV_per_atom": -0.366, "energy_above_hull_meV_per_atom": 115, "band_gap_eV": 0.0, "states_at_fermi_level_per_eV_per_atom": 0.2, "unenhanced_sommerfeld_coefficient_mJ_per_K2_per_mol_of_atoms": 0.46, "density_g_per_cm3": 5.16, "volume_Å3_per_atom": 38.68, "magnetic_order": "ferromagnetic", "kind_of_order_is_decided_in_this_method": false, "net_moment_μB_per_formula_unit": 9.0, "formation_energy_with_spin_orbit_eV_per_atom": -0.359, "band_gap_with_spin_orbit_eV": 0.0, "states_at_fermi_level_with_spin_orbit_per_eV_per_atom": 0.2, "dimensions_of_bonding": 1, "is_polar": false, "nearest_neighbours_Å": {"Au–I": 2.66, "Mn–I": 2.74}, "neighbours": {"Mn": "5 I at 2.74 to 2.87 Å", "Au": "4 I at 2.66 Å [AuI₄ square]", "I1": "2 Mn at 2.74 and 2.80 Å (96° apart)", "I2": "1 Mn at 2.75 Å", "I3": "1 Au at 2.66 Å and 1 Mn at 2.87 Å (Au–I–Mn 89°)"}, "shortest_distances_of_other_pairs_Å": {"Mn–Au": 3.86}, "lowest_mixture_of_other_formulas": [{"formula": "MnI2", "space_group": "P-3m1", "share_of_atoms": 0.545, "formation_energy_eV_per_atom": -0.848, "structure_is_from": "the Materials Project"}, {"formula": "AuI3", "space_group": "P2_1/c", "share_of_atoms": 0.364, "formation_energy_eV_per_atom": -0.049, "structure_is_by_analogy": true}, {"formula": "I2", "share_of_atoms": 0.091}], "energy_above_that_mixture_meV_per_atom": 115}, "notes_on_the_results": {"notes": ["The states at the Fermi level are averaged over about 0.1 eV. Its bands overlap so little that this average may be what gives it most of them, so they and the Sommerfeld coefficient are only rough.", "The crystal's relaxation moved far from the starting structure.", "Through its 5 I, Mn shares edges with 1 Mn and 1 Au. Through its 4 I, Au shares edges with 2 Mn.", "The strongest bonds, judged by their lengths, form chains, and the shortest contact between those is I–I at 3.65 Å.", "The magnetic order is undecided, since the lowest states are too close to rank with confidence.", "Occupations of the d shells' natural orbitals, out of 1 for each spin, with U = 1.7 eV on Mn: Mn, majority 1.00 × 4, 0.94 and minority 0.17, 0.08, 0.04, 0.03 × 2.", "The electrons with a U may settle in several states, and this is the lowest that a search found in this cell.", "It has no gap, as the valence and conduction bands overlap, by at least 0.17 eV.", "With spin–orbit coupling it has no gap, as the valence and conduction bands, of both spins together, overlap by at least 0.15 eV. Without it there is none, as they overlap by at least 0.17 eV. The two overlaps come from different k-points, so a change in them needn't all be the coupling's.", "The crystal comes out as a metal with its U, which suits insulators: a U favours moments, and an order of charges or orbitals that would open a gap can be missed."]}, "run_times": {"relaxation_and_ground_state": ["The learned potential PET-OMat, first guess at the structure, which DFT may not use (11 atoms): 10 s on 4 vCPUs (AMD EPYC).", "r²SCAN+U+rVV10 single point, 4 runs (11 atoms, spin-polarised): from 18 s (16 k-points, light settings) to 26 s (18 k-points) on 4 vCPUs (Intel Xeon), summing to 90 s.", "r²SCAN+U+rVV10 single point, 21 runs (spin-polarised, light settings): from 10 s (11 atoms, 48 k-points) to 59 s (44 atoms, 12 k-points) on 16 vCPUs, summing to 7.7 min.", "r²SCAN+U+rVV10 search for the lowest filling of the orbitals, 2 runs (11 atoms, 9 k-points, spin-polarised, light settings): 46 to 48 s each on 4 vCPUs (Intel Xeon).", "r²SCAN+U+rVV10 relaxation, 4 runs (spin-polarised): from 34 s (11 atoms, 216 k-points, 2 steps) to 2.5 min (22 atoms, 108 k-points, 2 steps) on 16 vCPUs, summing to 6.1 min.", "r²SCAN+U+rVV10 single point with band energies, 4 runs (11 atoms, 216 k-points, spin-polarised): from 35 s (bands at 28 k-points) to 1.7 min (bands at 168 k-points) on 16 vCPUs (Intel Xeon), summing to 4.4 min.", "r²SCAN+U+rVV10 single point with density of states (11 atoms, 48 k-points, 384-point k-mesh for the density of states, spin-polarised): 40 s on 16 vCPUs (Intel Xeon).", "r²SCAN+U+rVV10+SOC single point with density of states (11 atoms, 48 k-points, 384-point k-mesh for the density of states): 2.5 min on 16 vCPUs (Intel Xeon).", "r²SCAN+U+rVV10+SOC single point with band energies (11 atoms, 48 k-points, bands at 20 k-points): 78 s on 16 vCPUs (Intel Xeon).", "Together these used 6.2 vCPU-hours."]}}